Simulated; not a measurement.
{"formula": "LiFeSe4O10", "space_group": "Pnc2", "property": "orbital make-up of the electronic states", "method": {"name": "r²SCAN+U (U = 2.5 eV on Fe), with Löwdin's projections of the states", "program": "our DFT code", "known_error": "In our tests on eleven compounds of Cr to Ni, VASP's U, which acts on other orbitals than our DFT code's, gave the d states 1 to 9 points more of the valence edge, in one made the lowest empty state another band's, and moved the d states' centre up by up to 0.4 eV and the anion's p down by up to 0.6 in the five where those were compared, while another choice of orbitals often changes a share by 10 to 60% of itself."}, "notes": ["Our DFT code projects the states on free atoms' orbitals, made orthogonal by Löwdin's method, and our own script averages over energy, so counts and shares are approximate.", "A shell's centre is the mean energy of the middle 80% of its filled states, over all its element's atoms, and its marks are the means around their 10% and 90% points. Its count includes its share of the bonds, so a formally empty shell has one too.", "What a shell has below the lowest energy that is counted, as in the 2s bands of N, O and F, is left out, so its count can be short.", "Energies are from the valence-band top, and states are counted down to −12 eV. A shell may have gaps between its marks, so its centre is a mean and needn't be a level. Weight in a distant band can pull a mark far out, and the centre too.", "The U lowers the filled states of the shell that it acts on and raises the empty ones, so these figures depend on its size.", "The shares of the highest filled and the lowest empty state are means over any states that are degenerate with them. Those within 0.3 eV can differ, since a flatter band nearby can outweigh that state.", "The rest of the states lies in shells that aren't named, such as most elements' outer s, or in no orbital, as between the atoms. Most metals' empty p shells aren't projected on, so their neighbours' counts and shares take in part of that weight.", "These states are calculated without spin–orbit coupling, which would split Se 4p.", "The remaining notes are on the crystal's structure and ground state.", "In our tests on oxides, the gap in r²SCAN with a U missed measured ones by 0.5 eV on average, and was about as often too wide as too narrow.", "r²SCAN+U can choose the wrong magnetic order, or give one to a crystal that really has none."], "structure": {"cell": {"a": 5.992, "b": 6.807, "c": 10.336}, "sites": [["Li", "2a", 0, 0, 0], ["Fe", "2b", 0.5, 0, 0.1233], ["Se", "4c", 0.2213, 0.1305, 0.7233], ["Se", "4c", 0.2767, 0.6354, 0.913], ["O", "2a", 0, 0, 0.633], ["O", "2b", 0.5, 0, 0.4944], ["O", "4c", 0.0875, 0.2017, 0.8546], ["O", "4c", 0.2213, 0.1638, 0.1287], ["O", "4c", 0.3134, 0.6506, 0.4923], ["O", "4c", 0.398, 0.6844, 0.7691]], "relaxed_in": "r²SCAN+U (U = 2.5 eV on Fe)", "starting_structure": "a calculated one from the Materials Project"}, "values": {"filled_shells": {"Fe 3d": {"electrons_per_atom": 5.6, "centre_eV": -6.31, "lower_mark_eV": -7.7, "upper_mark_eV": -2.4}, "Se 4p": {"electrons_per_atom": 2.1, "centre_eV": -5.15, "lower_mark_eV": -7.5, "upper_mark_eV": -1.6}, "O 2p": {"electrons_per_atom": 4.8, "centre_eV": -3.06, "lower_mark_eV": -6.7, "upper_mark_eV": -1.0}}, "shares_within_0.3_eV_of_the_valence_band_top_percent": {"O 2p": 69, "Se 4p": 14, "Fe 3d": 1, "the rest": 16}, "shares_within_0.3_eV_of_the_conduction_band_bottom_percent": {"Fe 3d": 88, "O 2p": 7, "Se 4p": 3, "the rest": 2}, "shares_of_the_highest_filled_state_percent": {"O 2p": 66, "Se 4p": 13, "Fe 3d": 2, "the rest": 19}, "shares_of_the_lowest_empty_state_percent": {"Fe 3d": 87, "Se 4p": 6, "O 2p": 5, "the rest": 2}}, "ground_state": {"method": "r²SCAN+U", "program": "our DFT code", "energy_above_hull_meV_per_atom": 3, "magnetic_order": "antiferromagnetic"}, "run_times": {"this_property": ["Our DFT code, r²SCAN+U single point with density of states (64 atoms, 36 k-points, 240-point k-mesh for the density of states, spin-polarised): 8.0 min on 16 vCPUs (AMD EPYC)."]}}